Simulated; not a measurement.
{"formula": "La4Ge2Sb", "space_group": "I-42d", "property": "Bader charges", "method": {"name": "r²SCAN, with Bader's analysis of the density", "program": "our DFT code", "known_error": "In our tests on over 100 crystals, our DFT code's and VASP's mean charges of an element differed by 0.01 e in the median, and by about 0.3 e at most, in perchlorates, where our DFT code's match a calculation with all the electrons."}, "notes": ["A Bader charge is not an oxidation state: in a salt it's usually smaller, and in an alloy it also counts how the atoms share the space.", "Our own script averages the atoms' charges, and gives any maximum of the density on a bond between two like atoms of a non-metal or metalloid to those atoms.", "Electrons between the atoms, as in an electride, count as an atom's unless the density has a maximum there.", "The values leave out spin–orbit coupling."], "caution": "The crystal's structure or ground state is in some doubt; see the notes after the results.", "structure": {"cell": {"a": 9.552, "c": 9.432}, "sites": [["La", "16e", 0.0675, 0.1762, 0.3155], ["Ge", "8d", 0.3704, 0.25, 0.125], ["Sb", "4a", 0, 0, 0]], "relaxed_in": "r²SCAN", "starting_structure": "a calculated one from the Alexandria database"}, "values": {"mean_charges_e": {"La": 1.37, "Ge": -1.89, "Sb": -1.71}, "mean_basin_volumes_Å3": {"La": 25.3, "Ge": 36.3, "Sb": 41.2}}, "ground_state": {"method": "r²SCAN", "program": "our DFT code", "energy_above_hull_meV_per_atom": 8, "magnetic_order": "ferromagnetic", "kind_of_order_is_decided_in_this_method": false}, "notes_on_the_results": {"notes": ["The remaining notes are on the crystal's structure and ground state.", "The magnetic order is undecided, since the lowest states are too close to rank with confidence. DFT often gives a metal weak moments that the real one lacks, so this one's may not be real."]}, "run_times": {"this_property": ["Our DFT code, r²SCAN single point with Bader charges (14 atoms, 6×6×6 k-mesh, spin-polarised): 75 s on 16 vCPUs (AMD EPYC)."]}}